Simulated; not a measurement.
{"property": "core-level binding energies and their shifts (XPS)", "surface": "bare Ge(100), with buckled dimers (p(2×2))", "species": "PCl3 (phosphorus trichloride), after a reaction on the surface. It is split into Cl2P (bonded to the surface's Ge) and Cl (bonded to the surface's Ge). Within the adsorbate 1 P–Cl bond opened.", "structure_from": "r²SCAN+rVV10 in our DFT code relaxed it, after a search with a learned potential. That search was for the whole adsorbate and met this product on the way, so other products may lie lower, and the barrier to it wasn't calculated. In that functional it lies at -2.40 eV from the clean slab and the free adsorbate.", "series": ["Core levels of the products of the adsorption of the compounds MCl3 on bare Ge(100), with buckled dimers (p(2×2)), changing the central atom M"], "slab": "The slab was cut from the bulk crystal, with 7 atomic layers and an H-capped back. The lowest 2 layers and their H are held. Here its cell has 56 Ge, 16 H, P and 3 Cl in all, on 1.28 nm², which makes 0.78 of the added species per nm². The p(2×2) buckling stands in for the real face's closely related c(4×2).", "definition": "A binding energy is the energy that takes one electron out of that atom's core shell, with the other electrons relaxed and the nuclei held, as in the main line of an X-ray photoelectron spectrum (XPS). It counts from the clean face's vacuum level, with the substrate's own lines held where they are on the clean face, as spectra are aligned in practice. A measured spectrum counts from the sample's Fermi level, and so lies several eV lower, so it's the distances between the lines here, the substrate's included, that compare with one. A shift is this line less the other, so that a positive one is a higher binding energy. Its initial-state part is the change in the depth of the shell's Kohn–Sham level without a hole, and its final-state part is the rest, which is negative where the hole is better screened. Satellites, multiplets and vibrations are left out.", "method": "Plane-wave PAW DFT in VASP 6.6.1, in r²SCAN, HSE06 and PBEsol, all on that one structure, with a cutoff of 450 eV, real-space projectors, Gaussian smearing of 0.05 eV, a shifted 2×2 mesh, and the Coulomb kernel cut off across the vacuum. The PAW files are Ge_d, H, P_GW and Cl_GW. Each energy is the difference of two self-consistent total energies, with and without the hole (ΔSCF). The hole is spherical and has no spin, and the rest of the core is frozen. The runs have no spin. The electron leaves the slab. Our own classical correction turns the thin slab, with a hole in every cell, into a thick solid with one hole. It treats the hole as a charge in a layered dielectric (after Komsa and Pasquarello, Phys. Rev. Lett. 110, 095505, 2013), whose permittivity is the slab's own answer to a field in r²SCAN. With a hole the bands' fillings are held, with few or no empty bands, so VASP's warnings of too few bands and of their order are expected. The energy is minimised until a step gains under 3 meV, or for at most 16 steps (twice, if those still gain over 30), in PBEsol from the ground state's orbitals, and then in each other functional from the last one's. That aims at the state which grows out of the ground state, though where the hole pulls an empty level down, electrons can drift into it. Ge's 3d shell is in the valence, so a hole in its 3p shell stands in for one in 3d. HSE06 took one point of that mesh, plus r²SCAN's change from there to the whole mesh. Charges are Bader's, from critic2, and count the hole's own. They're only a rough guide to a shift, since a hole makes its atom's basin swell, and the border between two atoms of one element moves easily. So a species' gain of Bader electrons overstates what the hole draws from the slab, most of all where its atom is bonded to the surface. A bond here is a distance within about 0.4 Å of the sum of two covalent radii.", "scale": "The calculation gives only differences, so each functional is made to match one measured line of each element, which no shift depends on: P 2p3/2 at 137.04 eV in PH3 gas (our estimate from the 136.87 eV of Perry et al., 1974, on a later calibration); Cl 2p3/2 at 207.39 eV in HCl gas (as given by Beach, 1985); Ge 3d5/2 at 36.85 eV in GeH4 gas (our estimate from the unresolved doublet's 36.9 eV in Perry and Jolly, 1973, on a later calibration).", "known_errors": "Our lab check was on bare and ended faces of Si, Ge, diamond and SiC, small organic molecules on Si and Ge, and bare III–V faces. r²SCAN missed 31 measured shifts between two lines of one element in one sample by 0.12 eV on average, or 25% of their mean size (HSE06 by 0.12 eV and PBEsol by 0.14 eV), and by 0.6 at most, and had the right sign in 24 of the 25 of 0.2 eV or more. It missed 6 distances between lines of unlike elements by 0.17 eV on average, or 0.06% (HSE06 by 0.16 eV and PBEsol by 0.24 eV), and by 0.3 at most. In a change of those from one species or surface to another it missed by 0.23 eV, or 25% of the changes' mean size. That met our own marks. It had no case like this one, with such a species on this sort of substrate, so these values' errors may be larger. On the molecules by which we chose the PAW files, r²SCAN's shifts differed on average from those of all-electron PySCF, whose whole core relaxes, by 0.25 eV for P (7%; 6 molecules; 0.10 eV in the final-state part alone), 0.09 eV for Cl (3%; 7 molecules; 0.03 eV in the final-state part alone) and 0.04 eV for Ge (1%; 5 molecules; 0.10 eV in the final-state part alone). In tests on a few insulators and semiconductors, a line moved by 0.03 eV on average and 0.16 at most with the holes twice as far apart, at the same coverage (21 holes, in PBEsol); by 0.03 eV on average and 0.10 at most with a thicker slab (9 holes, in PBEsol); by 0.01 eV on average and 0.08 at most with a finer k-mesh (15 holes, in PBEsol); by 0.03 eV on average and 0.13 at most with a cutoff of 600 eV and exact projectors (9 holes, in r²SCAN). No shift of a surface species from a free molecule was checked against measurements, and such a one also has the error of the face's vacuum level. The lines are for this coverage, and include the field of the species in the other cells. In three PBEsol tests outside metals, a quarter of the coverage moved a line by 0.14 to 0.37 eV, or 14 to 27% of the species' change to the vacuum level. A line also depends on its structure: bonds 0.02 Å shorter moved one molecule's Hf 4f by 0.22 eV.", "substrate": {"about": "Its own lines are of a hole on one atom near the clean slab's middle, which is only 4 Å under its outermost atoms, moved by their initial-state shifts to the mean of that element's atoms there.", "binding_energy_eV": {"Ge 3d5/2": {"r²SCAN": 33.8, "HSE06": 33.82, "PBEsol": 33.82}}, "standard_deviation_of_those_atoms'_levels_in_r²SCAN_eV": {"Ge": 0.07}, "electronic_permittivity_in_the_slab's_middle_in_r²SCAN": 15.5, "change_of_the_vacuum_level_from_the_clean_face's_in_r²SCAN_eV": 0.33}, "lines": [{"line": "P 2p3/2", "atom": "P1", "which_is": "P in Cl2P, bonded to 2 Cl, and to Ge of the surface", "atoms_like_it_with_itself": 1, "bond_lengths_ang": {"Cl": [2.08, 2.09], "surface Ge": [2.37]}, "height_over_the_clean_face's_outermost_heavy_atom_ang": 1.7, "doubt": "Its energy was slow to settle, probably as electrons drifted into a level that the hole pulls down. So every functional's value may include some or all of that transfer, and a measured line may be split, or lie higher. ", "binding_energy_eV": {"r²SCAN": 136.09, "HSE06": 136.18, "PBEsol": 135.98}, "shifts": [{"from": "free PCl3's P bonded to 3 Cl", "eV": {"r²SCAN": -3.77, "HSE06": -3.81, "PBEsol": -3.75}, "initial-state_part_in_r²SCAN_eV": -1.06, "final-state_part_in_r²SCAN_eV": -2.71}], "in_r²SCAN": {"bader_charge_without_and_with_the_hole_e": [0.87, 0.42], "species'_gain_of_bader_electrons_with_the_hole": 0.65, "correction_for_the_hole's_images_already_included_eV": 2.37}}, {"line": "Cl 2p3/2", "atom": "Cl2", "which_is": "Cl, bonded to Ge of the surface", "atoms_like_it_with_itself": 1, "bond_lengths_ang": {"surface Ge": [2.2]}, "height_over_the_clean_face's_outermost_heavy_atom_ang": 1.6, "binding_energy_eV": {"r²SCAN": 203.1, "HSE06": 203.05, "PBEsol": 203.08}, "shifts": [{"from": "free PCl3's Cl bonded to P", "eV": {"r²SCAN": -3.29, "HSE06": -3.34, "PBEsol": -3.3}, "initial-state_part_in_r²SCAN_eV": -1.23, "final-state_part_in_r²SCAN_eV": -2.06}], "in_r²SCAN": {"bader_charge_without_and_with_the_hole_e": [-0.57, 0.07], "species'_gain_of_bader_electrons_with_the_hole": 0.3, "correction_for_the_hole's_images_already_included_eV": 2.46}}, {"line": "Cl 2p3/2", "atom": "Cl3", "which_is": "Cl in Cl2P, bonded to P", "atoms_like_it_with_itself": 2, "bond_lengths_ang": {"P": [2.09]}, "height_over_the_clean_face's_outermost_heavy_atom_ang": 1.2, "doubt": "Its energy was slow to settle, probably as electrons drifted into a level that the hole pulls down. So every functional's value may include some or all of that transfer, and a measured line may be split, or lie higher. ", "binding_energy_eV": {"r²SCAN": 204.2, "HSE06": 204.17, "PBEsol": 204.12}, "shifts": [{"from": "free PCl3's Cl bonded to P", "eV": {"r²SCAN": -2.19, "HSE06": -2.23, "PBEsol": -2.26}, "initial-state_part_in_r²SCAN_eV": -0.13, "final-state_part_in_r²SCAN_eV": -2.06}], "in_r²SCAN": {"bader_charge_without_and_with_the_hole_e": [-0.57, 0.04], "species'_gain_of_bader_electrons_with_the_hole": 0.34, "range_of_the_like_atoms'_initial-state_shifts_from_this_one_eV": [0.0, 0.11], "correction_for_the_hole's_images_already_included_eV": 2.44}}, {"line": "Ge 3d5/2", "atom": "Ge4", "which_is": "surface Ge bonded to 3 Ge, and to Cl of the species", "atoms_like_it_with_itself": 1, "bond_lengths_ang": {"Ge": [2.46, 2.46, 2.51], "species Cl": [2.2]}, "height_over_the_clean_face's_outermost_heavy_atom_ang": -0.5, "binding_energy_eV": {"r²SCAN": 34.27, "HSE06": 34.33, "PBEsol": 34.25}, "shifts": [{"from": "the substrate's own line", "eV": {"r²SCAN": 0.47, "HSE06": 0.51, "PBEsol": 0.43}, "initial-state_part_in_r²SCAN_eV": 0.28, "final-state_part_in_r²SCAN_eV": 0.19}], "in_r²SCAN": {"bader_charge_without_and_with_the_hole_e": [0.43, 0.18], "correction_for_the_hole's_images_already_included_eV": 2.26}}, {"line": "Ge 3d5/2", "atom": "Ge5", "which_is": "surface Ge bonded to 3 Ge, and to P of the species", "atoms_like_it_with_itself": 1, "bond_lengths_ang": {"Ge": [2.44, 2.46, 2.51], "species P": [2.37]}, "height_over_the_clean_face's_outermost_heavy_atom_ang": -0.5, "binding_energy_eV": {"r²SCAN": 33.97, "HSE06": 34.04, "PBEsol": 33.98}, "shifts": [{"from": "the substrate's own line", "eV": {"r²SCAN": 0.17, "HSE06": 0.22, "PBEsol": 0.15}, "initial-state_part_in_r²SCAN_eV": 0.12, "final-state_part_in_r²SCAN_eV": 0.05}], "in_r²SCAN": {"bader_charge_without_and_with_the_hole_e": [0.15, -0.2], "correction_for_the_hole's_images_already_included_eV": 2.26}}], "agreement_of_the_functionals": {"shifts_whose_sign_they_agree_on": 5, "shifts_whose_sign_they_disagree_on": 0, "their_mean_span": "0.07 eV, or 3% of the shifts' mean size"}, "clean_face's_top_atoms'_binding_energies_in_r²SCAN_eV": ["Ge bonded to 3 Ge, 0.0 Å deep: 33.29", "Ge bonded to 4 Ge, 1.6 Å deep: 33.65", "Ge bonded to 3 Ge, 0.8 Å deep: 33.86"], "structure": {"about": "In Å, with z along the outward normal. The atoms with lines are numbered, and the rest of the species and the slab's nearest atoms follow.", "cell_ang": [[11.313, 0.0, 0.0], [0.0, 11.313, 0.0], [0.0, 0.0, 22.0]], "atoms": ["P1 0.00 0.00 0.00", "Cl2 2.92 -2.63 -0.11", "Cl3 -1.51 1.33 -0.54", "Ge4 2.52 -2.22 -2.24", "Ge5 0.72 -0.47 -2.21", "Cl -1.08 -1.74 0.32", "Ge -1.19 -1.36 -3.45", "Ge 1.62 1.50 -3.36", "Ge 1.41 -4.13 -3.32", "Ge 4.43 -1.11 -3.32", "Ge -1.97 -3.44 -2.45", "Ge 0.21 -2.73 -4.95", "Ge -3.36 3.67 -2.53"]}, "run_times": ["the ground state of a slab in VASP, in PBEsol and then r²SCAN, with its answer to a field (76 atoms): 1,070 s on 16 vCPUs (Intel Xeon).", "the ground state of a slab in VASP, in PBEsol and then r²SCAN and then HSE06 (76 atoms): 1,602 s on 16 vCPUs (Intel Xeon).", "a core hole of a slab in VASP, in PBEsol and then r²SCAN, 5 runs (76 atoms): 484 to 1,086 s each on 16 vCPUs (AMD EPYC).", "a core hole of a slab in VASP, in PBEsol and then r²SCAN and then HSE06, 5 runs (76 atoms): 1,258 to 1,734 s each on 16 vCPUs (AMD EPYC, Intel Xeon)."]}